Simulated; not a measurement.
{"formula": "Ca3Y3ScS8", "space_group": "R-3m", "property": "Bader charges", "method": {"name": "r²SCAN, with Bader's analysis of the density", "program": "our DFT code", "known_error": "In our tests on over 100 crystals, our DFT code's and VASP's mean charges of an element differed by 0.01 e in the median, and by about 0.3 e at most, in perchlorates, where our DFT code's match a calculation with all the electrons."}, "notes": ["Sites are numbered by element in the order of the structure's list, and are given only where an element's atoms differ by 0.05 e or more.", "A Bader charge is not an oxidation state: in a salt it's usually smaller, and in an alloy it also counts how the atoms share the space.", "Our own script averages the atoms' charges, and gives any maximum of the density on a bond between two like atoms of a non-metal or metalloid to those atoms.", "Electrons between the atoms, as in an electride, count as an atom's unless the density has a maximum there."], "values": {"mean_charges_e": {"Ca": 1.47, "Y": 1.91, "Sc": 1.82, "S": -1.5}, "charges_of_unlike_sites_e": {"S1": -1.58, "S2": -1.47}, "mean_basin_volumes_Å3": {"Ca": 13.2, "Y": 14.9, "Sc": 10.5, "S": 31.0}}, "structure": {"cell": {"a": 7.805, "c": 19.551}, "sites": [["Ca", "9d", 0.5, 0, 0.5], ["Y", "9e", 0.5, 0, 0], ["Sc", "3a", 0, 0, 0], ["S", "6c", 0, 0, 0.2516], ["S", "18h", 0.1601, 0.8399, 0.0774]], "relaxed_in": "r²SCAN", "starting_structure": "a calculated one from the Alexandria database"}, "ground_state": {"method": "r²SCAN", "program": "our DFT code", "energy_above_hull_meV_per_atom": 16, "magnetic_order": "none"}, "notes_on_the_results": {"notes": ["The remaining notes are on the crystal's structure and ground state.", "The ground state's Fermi level lies about 0.9 eV above a gap of about 2.0 eV, with 2 electrons between them for every 15 atoms."]}, "run_times": {"this_property": ["Our DFT code, r²SCAN single point with Bader charges (15 atoms, 320 k-points): 6 s on 16 vCPUs (AMD EPYC)."]}}